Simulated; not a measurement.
{"formula": "Ba2Rh2In", "space_group": "Immm", "property": "optical response and colour of a metal", "method": {"name": "r²SCAN", "program": "dft", "known_error": "In our tests on 21 metals, its reflectance near 633 nm missed the measured one by 4 percentage points in the median, but by 19 to 28 in copper, TiN and AuAl₂, and in an earlier test by 38 in VN."}, "notes": ["The spectrum is that of independent particles, without local fields or spin–orbit coupling. The free electrons' damping isn't calculated, but taken as 0.1 eV. The transitions between bands are smeared by 0.1 eV, and their lifetimes, which would smooth peaks and dips, are left out.", "A reflectance is a flat surface's at normal incidence, and the colour is that of its mirror reflection in daylight. They and ε are means over polarisations. The film is free-standing and has that mean ε, and the sunlight is AM1.5G. The sphere is far smaller than the wavelength, and a value for a range is a mean over photon energy. The dip is the lowest clear local minimum from 390 to 750 nm, and its place is only rough.", "The lowest plasmon is taken as the first energy at which ε₁ rises through zero with an ε₂ under 2, or under 5 if that zero is sharp. The strongest peak of energy loss can lie far higher. Over 8 eV ε₁ often grazes zero, so the plasmon can be many eV wide, and another zero could have counted. Its energy hasn't been tested against measurement."], "values": {"unscreened_plasma_energy_of_free_electrons_eV": 3.52, "least_unscreened_plasma_energy_over_polarisations_eV": 2.38, "polarisation_of_plasmon_and_onset": "along b", "lowest_plasmon_eV": 9.63, "interband_onset_eV": null, "reflectance_percent": {"450 nm": 52, "550 nm": 48, "633 nm": 49, "650 nm": 49}, "permittivity_at_633_nm": {"ε1": 0.8, "ε2": 16}, "dip_in_reflectance": {"wavelength_nm": 570, "reflectance_percent": 48}, "interband_ε2": {"0.5 eV": 32, "0.75 eV": 28, "1 eV": 22, "1.25 eV": 24, "1.5 eV": 19, "2 eV": 15, "3 eV": 13, "5 eV": 3.7}, "colour_CIELAB": {"L*": 75, "a*": 1, "b*": -3, "C*": 4}, "sunlight_absorbed_by_an_opaque_piece_percent": 47, "daylight_through_a_10_nm_film_percent": 29, "width_of_hyperbolic_range_eV": 0.0, "absorption_of_a_small_sphere_in_water_um2_per_um3": {"400 to 700 nm": 16, "700 to 1350 nm": 6.0}, "mean_interband_ε2_from_800_to_2500_nm": 24}, "structure": {"cell": {"a": 4.366, "b": 6.097, "c": 10.071}, "sites": [["Ba", "4i", 0, 0, 0.3025], ["Rh", "4g", 0, 0.2764, 0], ["In", "2b", 0, 0.5, 0.5]], "relaxed_in": "r²SCAN", "starting_structure": "a calculated one from the Alexandria database"}, "ground_state": {"method": "r²SCAN", "program": "dft", "energy_above_hull_meV_per_atom": 32, "magnetic_order": "none"}, "notes_on_the_results": {"notes": ["The free electrons' plasma energy is 3.52 eV (3.8 along a, 4.1 along b and 2.4 along c). The plasmon is given for light polarised along b, where the crystal conducts best. That polarisation's ε₁ first rises through zero at 5.25 eV, but with an ε₂ of 2.3 that is too damped to count as a plasmon. With such a loss a zero counts only if its width is under a fifth of its energy, and this one's width is 1.09 eV. The lowest zero that is sharp, or has little loss, is the plasmon at 9.63 eV. By axis, the lowest plasmons are: none under 8 eV (a zero at 0.86 eV is too damped) along a, none under 8 eV (a zero at 5.25 eV is too damped) along b and 5.39 eV (a zero at 0.53 eV is too damped) along c.", "Up to 8 eV, the mean ε₂ of the transitions between bands has a local peak of 3.9 at 6.2 eV. For light polarised along b, the ε₂ of the transitions between bands is already over 1 at 0.3 eV, the lowest energy that is looked at, so no onset is given. A clear window, in which it stays under 1 just above the plasmon, is looked for only where the plasmon lies under 5 eV.", "At 633 nm, by axis, ε is −0.24 + 18i along a, −3.2 + 16i along b and 5.8 + 13i along c. Depending on the polarisation, it reflects 52% along a, 54% along b and 41% along c, a contrast of 13 points.", "The absorption of a small sphere of it in water has no strong, clear peak between 0.5 and 5 eV, but rises to 113 μm² per μm³ by 5 eV. The sphere's plasmon needs ε₁ near −3.5 and a small ε₂.", "From 0.54 eV to 3.11 eV, ε₁ is negative for one polarisation and positive for another, and that is the widest of several such stretches. But to count as hyperbolic it has to be larger in size than ε₂ in both, and no such range is 0.05 eV wide. Within that stretch it comes nearest at 0.70 eV, where ε is −17 + 28i along a, −5.2 + 49i along b and 9.2 + 16i along c.", "The remaining notes are on the crystal's structure and ground state.", "The crystal lies 32 meV per atom above another structure of this formula, one from OQMD in space group C2/c."]}, "run_times": {"this_property": ["r²SCAN single point with independent-particle optics (5 atoms, 480 k-points, 240-point k-mesh for the optics, 93 bands, k·p interpolation between the k-points): 68 s on 4 vCPUs (AMD EPYC)."]}}